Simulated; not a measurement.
{"formula": "Ga2GeO4", "space_group": "Ama2", "property": "piezoelectric response", "method": {"name": "r²SCAN, from the Berry phases and stresses of strained cells, the Born charges and the vibrations at Γ, at 0 K", "program": "dft", "known_error": "In our tests of r²SCAN on three crystals like wurtzite, d₃₃ was 2 to 20% from the measured one, and a soft crystal's coefficients, or those whose electrons' and atoms' parts largely cancel, can be much further off."}, "notes": ["The coefficients are the independent ones of one domain, in Voigt's notation, with x along a and y in the plane of a and b. e is for a held strain, and d for a free crystal.", "The remaining notes are on the crystal's structure and ground state.", "The gap in r²SCAN is typically 20 to 30% too narrow, by our tests."], "values": {"largest_longitudinal_e_C_per_m2": 0.75, "largest_longitudinal_d_pC_per_N": 19.5, "largest_shear_d_pC_per_N": 40.4, "size_of_hydrostatic_d_pC_per_N": 12.3, "largest_longitudinal_g_mV_m_per_N": 251, "largest_thickness_coupling_k2_percent": 11.1, "largest_shear_thickness_coupling_k2_percent": 26.1, "largest_clamped_film_e31f_C_per_m2": 0.85, "largest_harvesting_figure_GPa": 10.6, "e_C_per_m2": {"e15": 0.0, "e24": 0.49, "e31": 0.47, "e32": 0.67, "e33": 0.47}, "d_pC_per_N": {"d15": -0.1, "d24": 40.4, "d31": 1.4, "d32": 9.7, "d33": 1.2}, "elastic_constants_GPa": {"C11": 106, "C12": 28.2, "C13": 39.2, "C22": 62.2, "C23": 23.5, "C33": 154, "C44": 12.0, "C55": 45.9, "C66": 18.5}}, "structure": {"cell": {"a": 8.284, "b": 9.78, "c": 5.077}, "sites": [["Ga", "8c", 0.0505, 0.1667, 0], ["Ge", "4b", 0.25, 0.0807, 0.4879], ["O", "4a", 0, 0, 0.1148], ["O", "4b", 0.25, 0.1902, 0.1768], ["O", "8c", 0.0786, 0.1971, 0.6438]], "relaxed_in": "r²SCAN", "starting_structure": "a guess, made by putting other elements into another crystal's structure, and relaxing or resizing it with learned potentials"}, "ground_state": {"method": "r²SCAN", "program": "dft", "energy_above_hull_meV_per_atom": 124, "magnetic_order": "none"}, "notes_on_the_results": {"notes": ["The longitudinal e is largest in size along (x, y, z) = (0.00, 0.73, 0.69), at +0.75 C/m². Of that, +0.01 comes from the electrons with the atoms held, and +0.74 from the atoms' shifts.", "A plate's most nearly longitudinal thickness vibration has a coupling k² of up to 11.1%, with the plate's normal along (x, y, z) = (0.00, 0.86, 0.51). Along it, the static permittivity with the cell held is 6.8, and the stiffness against stretching is 63 GPa. A shear thickness vibration's k² is up to 26.1%, with the normal along b. Its motion is along (x, y, z) = (0.00, 0.00, 1.00), with an e of 0.49 C/m² in size and a stiffness at zero field of 12.0 GPa. The static permittivity along that normal is 6.3.", "In a film that its substrate holds in the plane, the transverse coefficient e₃₁,f, which is the charge on its faces for a stretch in the plane, is up to 0.85 C/m² in size, with the film's normal along (x, y, z) = (0.00, 0.96, 0.29). With that normal, e₃₁,f is −0.85 C/m² for a stretch along (x, y, z) = (0.00, −0.29, 0.96), against −0.14 for one across that. Of the −0.85, +0.49 comes from the electrons with the atoms held, and −1.34 from the atoms' shifts. The harvesting figure e₃₁,f²/ε is up to 10.6 GPa, with the normal along (x, y, z) = (0.00, 0.96, 0.30), where e₃₁,f is 0.84 C/m² in size and the film's relative permittivity is 7.6.", "In size, the largest longitudinal d is 19.5 pC/N, along (x, y, z) = (0.00, 0.81, 0.58). The largest voltage coefficient g of a plate with electrodes on its faces, which is d over the free crystal's permittivity, both along its normal, is 251 mV m/N, along (x, y, z) = (0.00, 0.82, 0.57). The largest shear coefficient of any cut is 40.4 pC/N in size, with the field along b, and the shear in a plane that contains the field. The hydrostatic coefficient, which is the polarisation that an equal pressure on all sides gives, is 12.3 pC/N in size. For a field along the polar axis, in whichever sense gives the larger result, the least of the three principal strain coefficients is 1.2 pC/N, so the crystal swells in every direction."]}, "run_times": {"this_property": ["r²SCAN DFPT Γ-point phonons, permittivity and Born charges with their ground state (14 atoms, 48 k-points, further k-points of its own for the field's response): 24 s on 16 vCPUs (AMD EPYC).", "r²SCAN single point with Berry-phase polarisation, 7 runs (14 atoms, 75 k-points): 39 to 51 s each on 4 vCPUs (AMD EPYC), summing to 5.4 min.", "Together these used 28 vCPU-minutes."]}}